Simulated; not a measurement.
{"formula": "Sc2MgTi", "space_group": "P4/mmm", "property": "magnetic ground state among collinear orders", "method": {"name": "r²SCAN", "program": "dft", "known_error": "On metals with no moment on V to Ni or in an f shell in our tests, it told rightly whether a magnet has a net moment or is an antiferromagnet in 4 of 7, gave moments to 7 of 18 that have no magnetic order, and made weak magnets' moments several times too large. Its competing phases and elements may have used any of our builds. Put on one zero, their energies agreed within 0.13 meV per atom in nine of ten, but about one magnetic run in fifty ended in another state."}, "notes": ["The moments are spins alone, and a site's is that within a sphere whose radius is about 0.4 of its atom's shortest bond."], "caution": "Some of these results are doubtful; see the notes after them.", "structure": {"cell": {"a": 3.258, "c": 8.449}, "sites": [["Sc", "2g", 0, 0, 0.2688], ["Mg", "1c", 0.5, 0.5, 0], ["Ti", "1d", 0.5, 0.5, 0.5]], "relaxed_in": "r²SCAN", "starting_structure": "a calculated one from the Alexandria database"}, "values": {"magnetic_order": "antiferromagnetic", "kind_of_order_is_decided_in_this_method": true, "net_moment_μB_per_formula_unit": 0.0, "site_moments_μB": {"Mg": [0.04, -0.04], "Ti": [1.15, -1.15]}, "list_of_orders": [{"order": "the ground state's order (spins opposed in all of the Ti–Ti pairs at 3.26 Å and none at 8.45 Å)", "energy_meV_per_magnetic_atom": -133}, {"order": "spins opposed in all of the Ti–Ti pairs at 3.26 Å and all at 8.45 Å", "energy_meV_per_magnetic_atom": -129}, {"order": "spins opposed in half of the Ti–Ti pairs at 3.26 Å and all at 8.45 Å (0.7 μB on Ti)", "energy_meV_per_magnetic_atom": -37}, {"order": "no moments", "energy_meV_per_magnetic_atom": 0}]}, "ground_state": {"method": "r²SCAN", "program": "dft", "energy_above_hull_meV_per_atom": 15}, "notes_on_the_results": {"notes": ["By their coarse meshes of k-points, the list's energies can be several meV off.", "Spins are opposed in all of the Ti–Ti pairs at 3.26 Å and in none at 4.61 Å. The spins form alternating (110) layers, 2.3 Å apart. Only some starts reach its moments, and DFT often gives such a metal moments that the real one lacks, so this one's may not be real.", "This is the lowest state found from 14 collinear starts. The list's distances and energies, per Ti, are from rougher runs with fewer k-points, on one structure close to the final one. With the two compared states relaxed and with the full k-points, this state lies 128 meV per Ti below the state without moments."]}}